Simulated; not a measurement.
{"formula": "Sr2GdRuO6", "space_group": "C2/m", "property": "orbital make-up of the electronic states", "method": {"name": "r²SCAN, with Löwdin's projections of the states", "program": "our DFT code", "known_error": "In our tests on 61 crystals, our DFT code and VASP agreed within 0.05 eV on a centre and 1 point on a share nine times in ten, but another choice of orbitals often changes a share by 10 to 60% of itself, and typically moves a centre by 0.1 eV, or by 0.3 for an early metal's d and 0.7 for a metal's p."}, "notes": ["Our DFT code projects the states on free atoms' orbitals, made orthogonal by Löwdin's method, and our own script averages over energy, so counts and shares are approximate.", "A shell's centre is the mean energy of the middle 80% of its filled states, over all its element's atoms, and its marks are the means around their 10% and 90% points. Its count includes its share of the bonds, so a formally empty shell has one too.", "What a shell has below the lowest energy that is counted, as in the 2s bands of N, O and F, is left out, so its count can be short.", "r²SCAN puts Gd's filled 4f states about 3 eV too high, and its empty ones too low.", "Energies are from the valence-band top, and states are counted down to −12 eV. A shell may have gaps between its marks, so its centre is a mean and needn't be a level. Weight in a distant band can pull a mark far out, and the centre too.", "The shares of the highest filled and the lowest empty state are means over any states that are degenerate with them. Those within 0.3 eV can differ, since a flatter band nearby can outweigh that state.", "The rest of the states lies in shells that aren't named, such as most elements' outer s, or in no orbital, as between the atoms. Most metals' empty p shells aren't projected on, so their neighbours' counts and shares take in part of that weight.", "The empty d shell of Sr is projected on for the shares, and not for the counts.", "The d shells of Sr and Gd are wide enough to take in part of the neighbours' states, so their weight in the filled states can be too high.", "These states are calculated without spin–orbit coupling, which would split Gd 4f.", "The remaining notes are on the crystal's structure and ground state.", "A real form can lie above another if it is made at high pressure or temperature. DFT can also misrank two forms, as r²SCAN puts rutile above anatase, and hcp Co above bcc.", "r²SCAN can choose the wrong magnetic order, or give one to a crystal that really has none."], "caution": "The crystal's structure or ground state is in some doubt; see the notes after the results.", "values": {"filled_shells": {"Gd 5d": {"electrons_per_atom": 1.3, "centre_eV": -3.08, "lower_mark_eV": -5.3, "upper_mark_eV": -1.3}, "Gd 4f": {"electrons_per_atom": 7.1, "centre_eV": -2.41, "lower_mark_eV": -3.0, "upper_mark_eV": -1.6}, "Ru 4d": {"electrons_per_atom": 5.5, "centre_eV": -4.17, "lower_mark_eV": -5.6, "upper_mark_eV": -0.3}, "O 2p": {"electrons_per_atom": 5.0, "centre_eV": -2.53, "lower_mark_eV": -5.0, "upper_mark_eV": -0.9}}, "shares_within_0.3_eV_of_the_valence_band_top_percent": {"O 2p": 54, "Ru 4d": 38, "Sr 4d": 3, "Gd 4f": 2, "Gd 5d": 1, "the rest": 3}, "shares_within_0.3_eV_of_the_conduction_band_bottom_percent": {"Ru 4d": 65, "O 2p": 20, "Gd 5d": 10, "Sr 4d": 3, "the rest": 2}, "shares_of_the_highest_filled_state_percent": {"O 2p": 55, "Ru 4d": 39, "Sr 4d": 3, "Gd 5d": 1, "the rest": 2}, "shares_of_the_lowest_empty_state_percent": {"Ru 4d": 69, "O 2p": 14, "Gd 5d": 13, "Sr 4d": 3, "the rest": 2}}, "structure": {"cell": {"a": 9.981, "b": 5.8, "c": 5.873, "beta": 124.83}, "sites": [["Sr", "4i", 0.2463, 0, 0.7342], ["Gd", "2a", 0, 0, 0], ["Ru", "2d", 0, 0.5, 0.5], ["O", "4i", 0.27, 0, 0.1867], ["O", "8j", 0.0468, 0.2642, 0.317]], "relaxed_in": "r²SCAN", "starting_structure": "a calculated one from the Materials Project"}, "ground_state": {"method": "r²SCAN", "program": "our DFT code", "energy_above_hull_meV_per_atom": 6, "magnetic_order": "antiferromagnetic"}, "notes_on_the_results": {"notes": ["The remaining notes are on the crystal's structure and ground state.", "The crystal lies 6 meV per atom above another structure of this formula, one from the Materials Project in space group P2_1/c.", "Without a U, the gap in r²SCAN of a compound with moments on an open d shell can be several times too narrow.", "The ground state leaves out spin–orbit coupling, which is strong on Ru, and can change or remove the moments, and with them the order and any gap."]}, "run_times": {"this_property": ["Our DFT code, r²SCAN single point with density of states, 2 runs (20 atoms, 75 k-points, 700-point k-mesh for the density of states, spin-polarised): 2.7 min each on 16 vCPUs (AMD EPYC).", "Of these, the runs added for the analysis of the shells (methods run: r²SCAN) used 43 vCPU-minutes.", "Of these, the runs added for the analysis of the band edges (methods run: r²SCAN) used 43 vCPU-minutes.", "A calculation may also rest on runs that weren't added for it."]}}